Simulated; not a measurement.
{"formula": "FeSO4·H2O", "space_group": "C2/c", "property": "relaxed structure and ground state", "method": {"name": "PBE", "program": "dft", "in_general": "The crystal is relaxed with density functional theory in a plane-wave PAW code, using PBE, a GGA functional, with spin. DFT starts from a learned potential's guess (PET-MAD or PET-OMat) where that lies near the starting structure, and from the starting structure too where the guess goes far. A few collinear magnetic orders are tried wherever a moment survives, and the relaxation keeps the starting symmetry unless such an order lowers it. All this is at 0 K, for perfectly ordered crystals, without zero-point energy, spin–orbit coupling, a Hubbard U or long-range dispersion forces."}, "values": {"volume_Å3_per_atom": 10.68, "density_g_per_cm3": 2.94, "formation_energy_eV_per_atom": -1.164, "band_gap_eV": 0.5, "least_direct_gap_eV": 0.5, "magnetic_order": "antiferromagnetic", "net_spin_moment_μB_per_formula_unit": 0.0, "largest_atomic_spin_moment_μB": 3.35}, "structure": {"cell": {"a": 6.963, "b": 7.864, "c": 7.747, "beta": 115}, "sites": [["Fe", "4c", 0.25, 0.25, 0], ["H", "8f", 0.089, 0.0376, 0.709], ["S", "4e", 0, 0.4176, 0.25], ["O", "4e", 0, 0.8886, 0.25], ["O", "8f", 0.0193, 0.3106, 0.1007], ["O", "8f", 0.194, 0.4696, 0.8378]], "relaxed_in": "PBE", "starting_structure": "a measured one from the Crystallography Open Database", "before_relaxation": {"space_group": "C2/c", "cell": {"a": 7.116, "b": 7.518, "c": 7.599, "beta": 116.31}, "sites": [["Fe", "4c", 0.25, 0.25, 0], ["H", "8f", 0.0475, 0.0166, 0.6871], ["S", "4e", 0, 0.3962, 0.25], ["O", "4e", 0, 0.8989, 0.25], ["O", "8f", 0.0289, 0.2839, 0.1058], ["O", "8f", 0.1868, 0.4918, 0.8499]]}}, "measured": ["Measured at 298 K: a = 7.116 Å, b = 7.518 Å, c = 7.599 Å and β = 116.31° (Kaduk, Acta Crystallographica B, 2002; COD 2103101). The relaxed volume is 5.5% larger. In the measured cell, the relaxed fractional coordinates put every atom but H within 0.21 Å of its measured place, and every H within 0.31 Å. A measured place of H is often rough, above all where it was found with X-rays, which hardly see H and put it too near the atom that it is bonded to."], "notes_on_the_results": {"notes": ["Relaxed FeSO₄·H₂O: space group C2/c, 18 atoms in the primitive cell, 10.68 Å³ per atom, 2.94 g/cm³", "Neighbours: Fe has 6 O (2 at 2.07, 2 at 2.12 and 2 at 2.26 Å) [FeO₆ octahedron, angles 87 to 93°]. H has 1 O at 0.99 Å, and faces 1 O at 1.78 Å (O–H···O 160°). S has 4 O (2 at 1.48 and 2 at 1.52 Å). O1 has 2 H at 0.99 Å (109° apart) and 2 Fe at 2.26 Å (Fe–O–Fe 122°). O2 has 1 S at 1.48 Å and 1 Fe at 2.12 Å (S–O–Fe 139°). O3 has 1 S at 1.52 Å and 1 Fe at 2.07 Å (S–O–Fe 132°). The shortest Fe–Fe distance is 3.97 Å.", "DFT ends in this structure both from the starting structure and from a learned potential's guess.", "Formation energy: −1.164 eV per atom, from ferromagnetic bcc Fe (space group Im-3m), H₂ molecules, orthorhombic S₈ (space group Fddd) and O₂ molecules.", "Magnetism: antiferromagnetic, with no net moment. Spins are opposed in all of the Fe–Fe pairs at 3.97 Å and in all at 5.25 Å. The spins form alternating (100) layers, 3.2 Å apart. The moments within atomic spheres, whose radii are about 0.4 of each atom's shortest bond and so grow with it, are Fe ±3.35, O3 ±0.03 μB.", "This is the lowest state found from ten collinear starts. On the structure relaxed from parallel spins, rougher runs with fewer k-points give the states these energies in meV per Fe, by the share of Fe–Fe pairs that are opposed: this order (all at 3.97 Å and all at 5.25 Å), −22; all at 3.97 Å and half at 5.25 Å, −15.8; half at 3.97 Å and all at 5.25 Å, −13.4; all at 3.97 Å and none at 5.25 Å, −12.5; parallel, 0. With the full k-points, and relaxed only where that promised a gain, this state lies 22 meV per Fe below parallel spins. Relaxing this order promised next to no gain, so its structure is the one to which the parallel start relaxed. The list leaves out further states, from −11.2 up.", "Band gap (PBE): 0.50 eV, direct. That is in the zone of the magnetic cell, which is twice as large as the crystal's primitive cell and folds its bands."]}, "run_times": {"this_calculation": ["PBE single point, 7 runs (18 atoms): from 5 s (64 k-points, light settings) to 19 s (63 k-points, spin-polarised) on 4 vCPUs (AMD EPYC), summing to 73 s.", "PBE single point, 12 runs (spin-polarised): from 5 s (36 atoms, 32 k-points, light settings) to 24 s (36 atoms, 36 k-points, light settings) on 16 vCPUs, summing to 2.2 min.", "PBE relaxation, 2 runs (18 atoms, spin-polarised): 10 s (96 k-points, 7 steps) and 28 s (63 k-points, 10 steps) on 16 vCPUs (AMD EPYC).", "PBE single point with band energies, 2 runs (36 atoms, 120 k-points, spin-polarised): 28 s (bands at 32 k-points) and 35 s (bands at 128 k-points) on 16 vCPUs.", "Together these used 66 vCPU-minutes."]}}